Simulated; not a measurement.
{"formula": "Bi2AsS2", "space_group": "C2/m", "property": "spin–orbit splittings at the band edges", "method": {"name": "r²SCAN with spin–orbit coupling", "program": "dft", "known_error": "In our tests on 11 semiconductors with no atom heavier than tellurium, r²SCAN's split-off energies were typically 5% under the measured ones (in Carrier and Wei, arXiv:cond-mat/0403409), while its gaps are usually too narrow, and its spin splittings have had only one test against measurement (Sakano et al., arXiv:1205.3005)."}, "notes": ["The bands, and so the gap, were made self-consistent with spin–orbit coupling, with no atom moved.", "The crystal has an inversion, which with time reversal keeps every level twofold, so no band's spins are split.", "The ground state's gap with the coupling is from another run, whose band edges were sought in another way.", "Coordinates of k are in the reciprocal axes of the conventional cell.", "The remaining notes are on the crystal's structure and ground state.", "Without spin–orbit coupling, the gap in r²SCAN+rVV10 of a compound of Pb, Bi or Po can be far wider than the real one, as it is in PbTe and Bi₂Te₃.", "With spin–orbit coupling a gap in r²SCAN+rVV10 is usually too narrow, so it needn't be nearer the real one than the gap without."], "caution": "Some of these results are doubtful; see the notes after them.", "structure": {"cell": {"a": 10.841, "b": 4.057, "c": 12.698, "beta": 112.95}, "sites": [["Bi", "4i", 0.087, 0, 0.3975], ["Bi", "4i", 0.2736, 0, 0.8331], ["As", "4i", 0.1152, 0, 0.0088], ["S", "4i", 0.3317, 0, 0.4211], ["S", "4i", 0.4736, 0, 0.7634]], "relaxed_in": "r²SCAN+rVV10", "starting_structure": "a calculated one, made by putting other elements into a structure from the Materials Project or the Crystallography Open Database and relaxing it with the learned potential PET-OMat"}, "values": {"r²SCAN_gap_without_the_coupling_eV": 0.46, "r²SCAN_gap_with_the_coupling_eV": 0.05, "valence_top_at": "near k = (0.94, 0, −0.81)", "conduction_bottom_at": "near k = (0.92, 0, −0.83)", "valence_spin_splitting_meV": 0, "valence_spin_splitting_coefficient_α_eV_Å": 0, "conduction_spin_splitting_meV": 0, "conduction_spin_splitting_coefficient_α_eV_Å": 0}, "ground_state": {"method": "r²SCAN+rVV10", "program": "dft", "energy_above_hull_meV_per_atom": 15, "magnetic_order": "none"}, "notes_on_the_results": {"notes": ["In so narrow a gap the coupling may have inverted the bands, which this calculation doesn't check.", "Without the coupling, the conduction edge at the zone-boundary point k = (1, 0, −0.5) has three levels within 737 meV. With it, the second pair of levels there lies 783 meV higher than the first, and the third 974 meV higher. The closest fit to one threefold level has a split-off energy of 524 meV. That doesn't count as a value, since levels so far apart may be unrelated, and fit by chance.", "Without the coupling, the valence edge isn't a threefold level that lies clear of the other bands, so it gets no split-off energy."]}, "run_times": {"this_property": ["r²SCAN single point, 2 runs (10 atoms): 9 s (36 k-points) and 23 s (180 k-points) on 4 vCPUs.", "r²SCAN single point with band energies (10 atoms, 108 k-points, bands at 145 k-points): 10 s on 16 vCPUs (AMD EPYC).", "r²SCAN single point with band energies (10 atoms, 108 k-points, bands at 39 k-points): 18 s on 4 vCPUs (AMD EPYC).", "r²SCAN+SOC single point with band energies (10 atoms, 80 k-points, with a search for the band edges over many further k-points): 2.7 min on 16 vCPUs (AMD EPYC).", "Together these used 50 vCPU-minutes."]}}